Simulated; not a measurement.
{"formula": "K2Ga2Sb2O7", "space_group": "P-3m1", "property": "refractive index and optical absorption", "method": {"name": "r²SCAN by independent particles, moved to HSE06's gap, without excitons, local fields, phonons or spin–orbit coupling", "program": "dft", "known_error": "In our tests on 54 crystals with direct gaps over 1.2 eV, it missed the refractive index measured below the gap by 3% on average, while Abbe numbers were about a quarter too high, and absorption near the edge was often only half the measured."}, "notes": ["If p, d or f levels of Sb form a band edge, spin–orbit coupling mixes them, which can shrink the spread between polarisations.", "The remaining notes are on the crystal's structure and ground state.", "The gap in r²SCAN is typically 20 to 30% too narrow, by our tests."], "structure": {"cell": {"a": 5.744, "c": 8.241}, "sites": [["K", "2d", "1/3", "2/3", 0.4097], ["Ga", "2c", 0, 0, 0.2169], ["Sb", "2d", "1/3", "2/3", 0.8365], ["O", "1a", 0, 0, 0], ["O", "6i", 0.1725, 0.8275, 0.7011]], "relaxed_in": "r²SCAN", "starting_structure": "a calculated one, made by putting other elements into a structure from the Materials Project or the Crystallography Open Database and relaxing it with the learned potential PET-OMat"}, "values": {"refractive_index_at_long_wavelengths": 1.78, "electronic_permittivity": 3.16, "refractive_index_at_589_nm": 1.82, "refractive_index_at_589_nm_by_polarisation": {"across c": 1.84, "along c": 1.78}, "birefringence_at_long_wavelengths": 0.05, "birefringence_at_589_nm": 0.064, "abbe_number": 25, "onset_of_direct_absorption_at_1_per_μm_eV": 4.7, "onset_above_band_gap_eV": 0.27, "onset_of_direct_absorption_at_10_per_μm_eV": 4.83, "direct_absorption_at_589_nm_per_μm": 0, "efficiency_of_an_ideal_solar_cell_0.5_μm_thick_by_direct_absorption_percent": 0.0}, "ground_state": {"method": "r²SCAN", "program": "dft", "energy_above_hull_meV_per_atom": 0, "magnetic_order": "none"}, "notes_on_the_results": {"notes": ["Every transition is moved up by 0.81 eV, which makes the least direct gap 4.70 eV, as in HSE06. The band gap in HSE06 is 4.42 eV, and without phonons nothing is absorbed between the two.", "The transition across r²SCAN's least direct gap, at K, is allowed: its Kane energy 2|p|²/m is 2.29 eV, as a mean over polarisations (3.4 across c and 0.00 along c). That is summed over the 2 transitions within about 0.03 eV of the lowest.", "Some polarisation reaches 1 per μm at 4.70 eV, and at 5.08 eV all of them do, a spread of 0.39 eV. By axis, it is first reached at 4.70 eV across c and 5.08 eV along c.", "Up to 12 eV, the mean ε₂, smoothed by 0.1 eV, has 5 peaks, of which the lowest in energy and the most prominent are 3.8 at 5.2 eV, 3.0 at 6.3 eV, 3.6 at 7.7 eV and 2.6 at 10.6 eV.", "The onsets share the error of HSE06's gap. In our tests on crystals other than halides to which it gave 4 to 6 eV, HSE06 missed 14 measured band gaps by 0.4 eV on average, nearly always too narrow, and 28 edges of absorption by as much, either way."]}, "run_times": {"this_property": ["HSE06 single point with band energies (13 atoms, 36 k-points, bands at 3 k-points): 11 s on 16 vCPUs (AMD EPYC).", "r²SCAN single point with independent-particle optics (13 atoms, 100 k-points, 105 bands, k·p interpolation between the k-points): 26 s on 4 vCPUs (AMD EPYC).", "r²SCAN single point with independent-particle optics (13 atoms, 100 k-points, 1 k-point for the optics, 26 empty bands): 13 s on 4 vCPUs (Intel Xeon).", "Together these used 5.5 vCPU-minutes."]}}